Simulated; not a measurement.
{"formula": "Si2CN4", "space_group": "Aea2", "property": "a dopant's or impurity's charge states, levels and formation energy", "of": {"defect": "In on C's site"}, "series": ["Guests on C's site in Si2CN4 (Aea2)", "In on C's site in different crystals"], "results": {"r²SCAN": {"method": {"name": "r²SCAN supercell at one k-point, searched from several starting structures in PBEsol, corrected for its size, and set against HSE06's band edges, with the energies of the states that are stable or nearly so from a larger supercell of 168 atoms", "program": "VASP 6.6.1 for the supercells and the alignment of the band edges, and our DFT code for the host's permittivities, gap in HSE06 and competing phases, with our own scripts for the search, the relaxations and the size correction", "known_error": "As it's run here, 23 levels of single acceptors were 0.20 eV from measured ones on average, or 48% of their mean depth, and mostly too deep. It gave no value for 1 more, which may be the harder ones. The tests of the method as it's run here weren't blind: the calculation, and our rules for which values count, were refined after results on those cases had been seen, though nothing was fitted to them. With earlier builds and no larger supercell, a blind test missed our pass mark on 15 acceptors, whose depths were 0.20 eV from measured ones on average (75% of the mean depth), and mostly too large. Localised holes have come out as much as 0.8 eV too deep, which for Zn in Ga₂O₃ was 108% of the measured depth. Formation energies were checked only for 8 interstitial 3d metals in Si, and were 0.43 eV (16%) from measured ones on average, and mostly too low.", "formation_energies": "They are VASP's, all raised by 0.01 eV, which is our DFT code's difference from it on single points at a charge of −1, each with its own elements. That is because VASP's PAW files here are lighter."}, "values": {"host_band_gap_in_HSE06_eV": 5.77, "stable_charges": [2, 1, 0, -1, -2, -3], "further_charges_may_be_stable": true, "transition_levels": [{"charges": "+2/+1", "above_valence_band_eV": 0.98, "below_conduction_band_eV": 4.79}, {"charges": "+1/0", "above_valence_band_eV": null, "below_conduction_band_eV": null}, {"charges": "0/-1", "rests_on": "the carrier's orbital in the distorted cell without it, which avoids self-interaction", "above_valence_band_eV": 1.95, "below_conduction_band_eV": 3.82, "kind": "hole localised at the defect"}, {"charges": "-1/-2", "above_valence_band_eV": 4.39, "below_conduction_band_eV": 1.39}, {"charges": "-2/-3", "above_valence_band_eV": 4.6, "below_conduction_band_eV": 1.17}], "formation_energy_with_fermi_level_at_valence_band_top_eV": {"+3": 3.26, "+2": 2.88, "+1": 3.86, "0": 5.11, "-1": 7.06, "-2": 11.45, "-3": 16.05, "-4": 22.46}, "formation_energy_with_fermi_level_in_mid_gap_eV": 4.18, "growth_for_these_energies": {"chemical_potentials_from_elements_at_0_K_eV": {"In": -0.23, "C": 0.0}, "in_equilibrium_with": ["the phases into which the crystal would decompose, in its place", "elemental C", "solid In₂(CN₂)₃ from the Materials Project"]}, "unpaired_electrons": {"+2": 1, "+1": 0, "0": 1, "-1": 0, "-2": 1, "-3": 0}, "capture_of_a_carrier": {"charge_before": 0, "captures": "electron", "zero_phonon_line_eV": 3.82, "relaxation_energy_eV": 0.78, "mean_phonon_energy_meV": 76, "huang_rhys_factor": null, "classical_barrier_to_nonradiative_capture_eV": 2.97, "emission_peak_if_radiative_eV": 3.04, "emission_width_at_300_K_eV": 0.61}}, "bader_charges": {"method": "Bader's partition of r²SCAN's density in our DFT code, on VASP's structures and spins, in units of e. They are usually much smaller than formal charges.", "by_the_cell's_charge": {"+2": {"guest": 1.77, "atom_that_it_replaces": 1.94, "nearest_neighbours": [{"element": "N", "count": 4, "mean_charge": -1.53, "in_the_perfect_crystal": -1.81}]}, "+1": {"guest": 1.55, "atom_that_it_replaces": 1.94, "nearest_neighbours": [{"element": "N", "count": 2, "mean_charge": -1.51, "in_the_perfect_crystal": -1.81}]}, "−1": {"guest": 1.46, "atom_that_it_replaces": 1.94, "nearest_neighbours": [{"element": "N", "count": 2, "mean_charge": -1.9, "in_the_perfect_crystal": -1.81}]}, "−2": {"guest": 0.99, "atom_that_it_replaces": 1.94, "nearest_neighbours": [{"element": "N", "count": 2, "mean_charge": -2.0, "in_the_perfect_crystal": -1.81}]}, "−3": {"guest": 1.31, "atom_that_it_replaces": 1.94, "nearest_neighbours": [{"element": "C", "count": 1, "mean_charge": 1.1, "in_the_perfect_crystal": 1.94}, {"element": "N", "count": 2, "mean_charge": -2.06, "in_the_perfect_crystal": -1.81}]}}}, "second_code": {"method": "Our DFT code repeated the stable states in r²SCAN as single points on VASP's structures and spins, with its own PAW files and its own energies of the elements. It then searched each for a lower electronic state, with the spin free and the atoms held. The structures, the band edges, any change in a larger supercell and any hydrogen-like estimate are taken from the first calculation, so those aren't checked. For a localised carrier only the closed shell at its structure was repeated, since its energy is taken from that.", "levels_above_valence_band": {"(+2/+1)": {"VASP_eV": 0.98, "dft_eV": 0.97, "difference_as_percent_of_the_gap": -0.1}, "(0/−1)": {"VASP_eV": 1.95, "dft_eV": 1.95, "difference_as_percent_of_the_gap": -0.1}, "(−1/−2)": {"VASP_eV": 4.39, "dft_eV": 4.37, "difference_as_percent_of_the_gap": -0.2}, "(−2/−3)": {"VASP_eV": 4.6, "dft_eV": 4.61, "difference_as_percent_of_the_gap": 0.2}}, "formation_energy_from_the_elements_in_mid_gap": {"VASP_eV": 3.94, "dft_eV": 3.95, "difference_as_percent": 0.3}, "search_by_charge": {"+2": "It found no state more than 0.05 eV lower.", "+1": "It found no state more than 0.05 eV lower.", "−1": "It found no state more than 0.05 eV lower.", "−2": "It found no state more than 0.05 eV lower.", "−3": "It found no state more than 0.05 eV lower."}}, "g0w0": {"method": "Our DFT code ran G₀W₀ from r²SCAN, without spin–orbit coupling, on the host's own cell, with a k-mesh of 3×3×3, and on the defect's closed shells, with the supercell's 84 sites and one k-point. A closed shell's quasiparticle gives the level with the atoms held, and our own code corrects that for the cell's size, taking its charge as a point. VASP's energy of the relaxation that follows is added where an electron leaves, and subtracted where one arrives. A level that takes several electrons at once is the mean of its steps. These levels weren't converged in the cell's size or checked against measurements, and a d or f level can depend strongly on the functional from which G₀W₀ starts.", "host's_gap_eV": 7.07, "levels": {"(+2/+1)": {"r²SCAN's_level_as_percent_of_HSE06's_gap": 17, "G₀W₀'s_level_above_its_valence_band_eV": 1.54, "as_percent_of_its_gap": 22, "steps": [{"from_charge": 1, "to_charge": 2, "G₀W₀'s_level_with_the_atoms_held_eV": 0.64, "r²SCAN's_relaxation_energy_eV": 0.9}]}, "(−1/−2)": {"r²SCAN's_level_as_percent_of_HSE06's_gap": 76, "G₀W₀'s_level_above_its_valence_band_eV": 4.96, "as_percent_of_its_gap": 70, "steps": [{"from_charge": -1, "to_charge": -2, "G₀W₀'s_level_with_the_atoms_held_eV": 6.44, "r²SCAN's_relaxation_energy_eV": 1.5, "change_in_a_larger_supercell_eV": 0.02}]}, "(−2/−3)": {"r²SCAN's_level_as_percent_of_HSE06's_gap": 80, "G₀W₀'s_level_above_its_valence_band_eV": 5.23, "as_percent_of_its_gap": 74, "steps": [{"from_charge": -3, "to_charge": -2, "G₀W₀'s_level_with_the_atoms_held_eV": 4.11, "r²SCAN's_relaxation_energy_eV": 1.18, "change_in_a_larger_supercell_eV": -0.06}]}}}}, "HSE06": {"method": {"name": "HSE06 supercell at one k-point, with the atoms relaxed from where r²SCAN left them after a search in PBEsol, and also from where the other hybrid did, and corrected for its size, with r²SCAN's changes of energy in a larger supercell of 168 atoms", "program": "Our DFT code, after the semilocal runs in VASP 6.6.1, with our own scripts for the search, the relaxations and the size correction", "known_error": "As it's run here, 22 levels of single acceptors were 0.12 eV from measured ones on average, or 29% of their mean depth. It gave no value for 2 more, which may be the harder ones. The tests of the method as it's run here weren't blind: the calculation, and our rules for which values count, were refined after results on those cases had been seen, though nothing was fitted to them. It usually binds a localised hole less deeply than the study in r²SCAN does."}, "values": {"host_band_gap_eV": 5.78, "stable_charges": [2, 1, 0, -1, -2, -3], "further_charges_may_be_stable": true, "transition_levels": [{"charges": "+2/+1", "above_valence_band_eV": 0.94, "below_conduction_band_eV": 4.84}, {"charges": "+1/0", "above_valence_band_eV": 1.55, "below_conduction_band_eV": 4.23}, {"charges": "0/-1", "above_valence_band_eV": 1.61, "below_conduction_band_eV": 4.17}, {"charges": "-1/-2", "above_valence_band_eV": 4.48, "below_conduction_band_eV": 1.31}, {"charges": "-2/-3", "above_valence_band_eV": 4.52, "below_conduction_band_eV": 1.26}], "capture_of_a_carrier": {"charge_before": 0, "captures": "electron", "zero_phonon_line_eV": 4.17, "relaxation_energy_eV": 1.12, "mean_phonon_energy_meV": null, "huang_rhys_factor": null, "classical_barrier_to_nonradiative_capture_eV": null, "emission_peak_if_radiative_eV": 3.05, "emission_width_at_300_K_eV": null}}}, "DD-RSH-CAM": {"method": {"name": "DD-RSH-CAM supercell at one k-point, with the atoms relaxed from where r²SCAN left them after a search in PBEsol, and also from where the other hybrid did, and corrected for its size, with r²SCAN's changes of energy in a larger supercell of 168 atoms", "program": "Our DFT code, after the semilocal runs in VASP 6.6.1, with our own scripts for the search, the relaxations and the size correction", "known_error": "As it's run here, 20 levels of single acceptors were 0.53 eV from measured ones on average, or 122% of their mean depth, and mostly too deep. We count that as a miss. It gave no value for 4 more, which may be the harder ones. The tests of the method as it's run here weren't blind: the calculation, and our rules for which values count, were refined after results on those cases had been seen, though nothing was fitted to them. Localised holes have come out over 1 eV too deep, which for Li in MgO is over 150% of the measured depth."}, "values": {"host_band_gap_eV": 7.46, "stable_charges": null, "transition_levels": [{"charges": "+3/+2", "above_valence_band_eV": 0.18, "below_conduction_band_eV": 7.28}, {"charges": "+2/+1", "above_valence_band_eV": 2.12, "below_conduction_band_eV": 5.34}, {"charges": "+1/0", "above_valence_band_eV": 2.36, "below_conduction_band_eV": 5.1}, {"charges": "0/-1", "above_valence_band_eV": 2.74, "below_conduction_band_eV": 4.72}, {"charges": "-1/-2", "above_valence_band_eV": 5.45, "below_conduction_band_eV": 2.01}, {"charges": "-2/-3", "above_valence_band_eV": 5.61, "below_conduction_band_eV": 1.85}, {"charges": "-3/-5", "above_valence_band_eV": null, "below_conduction_band_eV": null}], "capture_of_a_carrier": {"charge_before": 0, "captures": "electron", "zero_phonon_line_eV": 4.72, "relaxation_energy_eV": 1.19, "mean_phonon_energy_meV": null, "huang_rhys_factor": null, "classical_barrier_to_nonradiative_capture_eV": null, "emission_peak_if_radiative_eV": 3.52, "emission_width_at_300_K_eV": null}}}}, "agreement": "The functionals r²SCAN and HSE06 agree that this defect can turn positive (a donor level) or negative (an acceptor level), and that it is stable at a charge of +2, +1, 0, −1, −2 and −3. A level counts here however deep it is, and needn't dope the crystal. Further charges may be stable in each. The defect has no settled list of charges in DD-RSH-CAM. Of the levels that can be compared, (+2/+1) differs most: r²SCAN, HSE06 and DD-RSH-CAM put it 17%, 16% and 28% of the way up their gaps, and differ by 12% of the gap. Levels that aren't settled in r²SCAN and DD-RSH-CAM are left out of this comparison, and may differ more. These results aren't independent: the hybrids start from r²SCAN's structures and spins, or from each other's, and try no other charge, and r²SCAN takes HSE06's band edges.", "formation_energy_from_the_elements_in_mid_gap": {"about": "The guest comes from its element at 0 K, and any atom that it replaces returns to its own, so no compound limits their chemical potentials. The Fermi level is in the middle of HSE06's gap, and each method has its own lowest charge there. The elements have r²SCAN's structures and magnetic orders in each method, but for weak moments and moves worth under 0.05 eV, and any change that r²SCAN found in a larger supercell is added in each. Unless it's noted otherwise, the r²SCAN and rev-vdW-DF2 values are VASP's, shifted by our DFT code's difference from it on single points in r²SCAN. The HSE06 value comes from the same code and supercells as its levels, with no dispersion forces. The rev-vdW-DF2 value comes from single points in VASP on r²SCAN's structures and spins, at each charge within 0.5 eV of the lowest in r²SCAN. HSE06's and rev-vdW-DF2's formation energies haven't been checked against measurements.", "r²SCAN": {"program": "VASP, shifted towards our DFT code", "charge": -1, "energy_eV": 3.95}, "HSE06": {"program": "our DFT code", "charge": -1, "energy_eV": 4.19, "by_charge_with_fermi_level_at_valence_band_top_eV": {"+2": 2.97, "+1": 3.91, "0": 5.46, "−1": 7.08, "−2": 11.55, "−3": 16.07}}, "rev-vdW-DF2": {"program": "VASP, shifted towards our DFT code", "charge": -1, "energy_eV": 3.65}, "agreement": {"on_the_sign": "they agree", "spread_eV": 0.54, "spread_as_percent_of_the_mean_size": 14}}, "explaining_quantities": {"about": "These are for the first supercell, and the charges that came out stable, except those whose energy is only an estimate. Each functional relaxes from the last one's structure, and stops once it's predicted to gain under 8 meV more (16 in r²SCAN, after its first step), so distances may be a few hundredths of an Å off its own minimum, or still the last one's. One k-point can split bonds that should be equal, by as much as 6% for a soft centre in a narrow gap, and so a splitting of that size doesn't show a real distortion. A guest's move off its site may be false too. Orbitals are Kohn–Sham ones at the supercell's one k-point, which misses the band edges, and count from that functional's own valence-band top with no correction for the cell's charge, so they aren't transition levels. The nearest atoms needn't all be bonded.", "host_band_edges_on_r²SCAN's_structure_with_the_mean_potentials_aligned": {"r²SCAN": {"valence_band_top_eV": 0.0, "conduction_band_bottom_eV": 4.94}, "HSE06": {"valence_band_top_eV": -0.61, "conduction_band_bottom_eV": 5.17}}, "host_static_permittivity_in_r²SCAN_principal_values": [5.0, 5.1, 8.9], "r²SCAN": {"moments_and_shares": "within VASP's atomic spheres", "nearest_atoms_of_the_replaced_atom_Å": {"N": [1.21, 1.21]}, "by_charge": {"+2": {"nearest_atoms_Å": {"N": [2.07, 2.07, 2.34, 2.37]}, "guest_off_its_site_Å": 2.07, "largest_move_of_a_host_atom_Å": 1.3, "the_cell's_moment_μB": 1, "moment_on_the_guest_μB": -0.01, "highest_filled_orbital": {"eV": 0.15, "percent_on_the_guest": 3}, "lowest_empty_orbital": {"eV": 1.87, "percent_on_the_guest": 10}}, "+1": {"nearest_atoms_Å": {"N": [1.96, 2.05]}, "guest_off_its_site_Å": 1.59, "largest_move_of_a_host_atom_Å": 1.29, "the_cell's_moment_μB": 0, "highest_filled_orbital": {"eV": 0.89, "percent_on_the_guest": 7}, "lowest_empty_orbital": {"eV": 3.04, "percent_on_the_guest": 48}}, "0": {"nearest_atoms_Å": {"N": [1.98, 1.99, 2.39]}, "guest_off_its_site_Å": 1.28, "largest_move_of_a_host_atom_Å": 1.53, "percent_of_the_trapped_carrier_on_the_guest": 8}, "-1": {"nearest_atoms_Å": {"N": [1.9, 1.99]}, "guest_off_its_site_Å": 1.02, "largest_move_of_a_host_atom_Å": 1.63, "the_cell's_moment_μB": 0, "highest_filled_orbital": {"eV": 0.59, "percent_on_the_guest": 7}, "lowest_empty_orbital": {"eV": 3.91, "percent_on_the_guest": 45}}, "-2": {"nearest_atoms_Å": {"N": [2.01, 2.11]}, "guest_off_its_site_Å": 1.2, "largest_move_of_a_host_atom_Å": 1.46, "the_cell's_moment_μB": 1, "moment_on_the_guest_μB": 0.26, "highest_filled_orbital": {"eV": 2.57, "percent_on_the_guest": 44}, "lowest_empty_orbital": {"eV": 3.82, "percent_on_the_guest": 48}}, "-3": {"nearest_atoms_Å": {"N": [1.99, 2.11], "C": [2.24]}, "guest_off_its_site_Å": 1.24, "largest_move_of_a_host_atom_Å": 1.47, "the_cell's_moment_μB": 0, "highest_filled_orbital": {"eV": 2.2, "percent_on_the_guest": 20}, "lowest_empty_orbital": {"eV": 4.87, "percent_on_the_guest": 30}}}}, "HSE06": {"moments_and_shares": "Hirshfeld's and Voronoi's, in our DFT code", "nearest_atoms_of_the_replaced_atom_Å": {"N": [1.2, 1.2]}, "by_charge": {"+2": {"nearest_atoms_Å": {"N": [2.04, 2.06, 2.31, 2.34]}, "guest_off_its_site_Å": 1.98, "largest_move_of_a_host_atom_Å": 1.33, "the_cell's_moment_μB": 1, "moment_on_the_guest_μB": 0.04, "highest_filled_orbital": {"eV": 0.03, "percent_on_the_guest": 2}, "lowest_empty_orbital": {"eV": 2.81, "percent_on_the_guest": 7}}, "+1": {"nearest_atoms_Å": {"N": [1.94, 2.04]}, "guest_off_its_site_Å": 1.55, "largest_move_of_a_host_atom_Å": 1.32, "the_cell's_moment_μB": 0, "highest_filled_orbital": {"eV": 0.79, "percent_on_the_guest": 4}, "lowest_empty_orbital": {"eV": 4.02, "percent_on_the_guest": 39}}, "0": {"nearest_atoms_Å": {"N": [1.86, 1.92]}, "guest_off_its_site_Å": 0.37, "largest_move_of_a_host_atom_Å": 0.98, "the_cell's_moment_μB": 1, "moment_on_the_guest_μB": 0.03, "highest_filled_orbital": {"eV": 0.34, "percent_on_the_guest": 8}, "lowest_empty_orbital": {"eV": 2.29, "percent_on_the_guest": 7}}, "-1": {"nearest_atoms_Å": {"N": [1.87, 1.95]}, "guest_off_its_site_Å": 0.95, "largest_move_of_a_host_atom_Å": 1.6, "the_cell's_moment_μB": 0, "highest_filled_orbital": {"eV": 0.58, "percent_on_the_guest": 5}, "lowest_empty_orbital": {"eV": 5.01, "percent_on_the_guest": 37}}, "-2": {"nearest_atoms_Å": {"N": [1.99, 2.09]}, "guest_off_its_site_Å": 1.2, "largest_move_of_a_host_atom_Å": 1.46, "the_cell's_moment_μB": 1, "moment_on_the_guest_μB": 0.46, "highest_filled_orbital": {"eV": 2.87, "percent_on_the_guest": 42}, "lowest_empty_orbital": {"eV": 4.73, "percent_on_the_guest": 41}}, "-3": {"nearest_atoms_Å": {"N": [1.98, 2.1], "C": [2.22]}, "guest_off_its_site_Å": 1.21, "largest_move_of_a_host_atom_Å": 1.45, "the_cell's_moment_μB": 0, "highest_filled_orbital": {"eV": 2.25, "percent_on_the_guest": 11}, "lowest_empty_orbital": {"eV": 5.73, "percent_on_the_guest": 22}}}}, "DD-RSH-CAM": {"moments_and_shares": "Hirshfeld's and Voronoi's, in our DFT code", "nearest_atoms_of_the_replaced_atom_Å": {"N": [1.19, 1.19]}, "by_charge": {"+3": {"is_settled": false, "nearest_atoms_Å": {"N": [2.12, 2.29, 2.3, 2.31, 2.56]}, "guest_off_its_site_Å": 2.3, "largest_move_of_a_host_atom_Å": 1.38, "the_cell's_moment_μB": 0, "highest_filled_orbital": {"eV": -0.02, "percent_on_the_guest": 0}, "lowest_empty_orbital": {"eV": 5.1, "percent_on_the_guest": 32}}, "+2": {"is_settled": false, "nearest_atoms_Å": {"N": [2.03, 2.06, 2.32, 2.32]}, "guest_off_its_site_Å": 1.92, "largest_move_of_a_host_atom_Å": 1.35, "the_cell's_moment_μB": 1, "moment_on_the_guest_μB": 0.03, "highest_filled_orbital": {"eV": 0.01, "percent_on_the_guest": 2}, "lowest_empty_orbital": {"eV": 4.81, "percent_on_the_guest": 10}}, "+1": {"is_settled": false, "nearest_atoms_Å": {"N": [1.92, 2.02]}, "guest_off_its_site_Å": 1.49, "largest_move_of_a_host_atom_Å": 1.36, "the_cell's_moment_μB": 0, "highest_filled_orbital": {"eV": 0.78, "percent_on_the_guest": 4}, "lowest_empty_orbital": {"eV": 5.69, "percent_on_the_guest": 40}}, "0": {"is_settled": false, "nearest_atoms_Å": {"N": [1.85, 1.91]}, "guest_off_its_site_Å": 0.24, "largest_move_of_a_host_atom_Å": 0.98, "the_cell's_moment_μB": 1, "moment_on_the_guest_μB": 0.04, "highest_filled_orbital": {"eV": 0.28, "percent_on_the_guest": 7}, "lowest_empty_orbital": {"eV": 4.32, "percent_on_the_guest": 12}}, "-1": {"is_settled": false, "nearest_atoms_Å": {"N": [1.86, 1.94]}, "guest_off_its_site_Å": 0.88, "largest_move_of_a_host_atom_Å": 1.52, "the_cell's_moment_μB": 0, "highest_filled_orbital": {"eV": 0.61, "percent_on_the_guest": 5}, "lowest_empty_orbital": {"eV": 6.55, "percent_on_the_guest": 38}}, "-2": {"is_settled": false, "nearest_atoms_Å": {"N": [1.98, 2.07]}, "guest_off_its_site_Å": 1.22, "largest_move_of_a_host_atom_Å": 1.39, "the_cell's_moment_μB": 1, "moment_on_the_guest_μB": 0.45, "highest_filled_orbital": {"eV": 3.21, "percent_on_the_guest": 45}, "lowest_empty_orbital": {"eV": 6.41, "percent_on_the_guest": 40}}, "-3": {"is_settled": false, "nearest_atoms_Å": {"N": [1.97, 2.09], "C": [2.22]}, "guest_off_its_site_Å": 1.16, "largest_move_of_a_host_atom_Å": 1.38, "the_cell's_moment_μB": 0, "highest_filled_orbital": {"eV": 2.49, "percent_on_the_guest": 11}, "lowest_empty_orbital": {"eV": 7.31, "percent_on_the_guest": 26}}, "-5": {"is_settled": false, "nearest_atoms_Å": {"N": [2.01, 2.14], "C": [2.26, 2.28]}, "guest_off_its_site_Å": 1.37, "largest_move_of_a_host_atom_Å": 0.92, "the_cell's_moment_μB": 0, "highest_filled_orbital": {"eV": 3.16, "percent_on_the_guest": 8}, "lowest_empty_orbital": {"eV": 7.6, "percent_on_the_guest": 0}}}}}, "structure": {"host": {"relaxed_in": "r²SCAN", "relaxed_by": "our DFT code", "cell": {"a": 5.467, "b": 13.926, "c": 4.85}, "sites": [["Si", "8b", 0.097, 0.2023, 0], ["C", "4a", 0, 0, 0.0491], ["N", "8b", 0.0282, 0.0856, 0.0553], ["N", "8b", 0.1257, 0.228, 0.6543]], "starting_structure": "a calculated one from the Materials Project"}, "defect_in_r²SCAN": {"supercell_vectors_Å": [[10.935, 0.0, 0.0], [5.467, -6.963, -7.274], [5.467, 6.963, -7.274]], "the_16_nearest_atoms_from_the_guest_by_charge_Å": {"+2": [["N", -1.07, 1.77, 0.11], ["N", -1.42, -1.41, 0.55], ["N", 0.81, -0.38, -2.17], ["N", 0.91, -0.29, 2.17], ["N", 1.45, -2.34, 0.51], ["C", 0.83, 0.81, -2.55], ["C", 0.9, 0.89, 2.51], ["N", 3.01, -0.25, -0.01], ["Si", 1.34, -1.99, 2.21], ["N", -1.18, -3.0, 0.56], ["Si", -2.59, -2.26, -0.28], ["Si", 0.35, -3.42, -0.26], ["N", 0.79, 1.98, -2.74], ["N", 0.85, 2.07, 2.69], ["Si", 2.98, -1.94, -0.25], ["N", 0.12, -3.01, -1.91]], "+1": [["N", -1.18, 1.56, 0.17], ["N", -1.03, -1.66, 0.63], ["N", 1.27, -0.6, -2.11], ["N", 1.36, -0.56, 2.3], ["C", 1.29, 0.6, -2.45], ["C", 1.31, 0.63, 2.55], ["N", 1.91, -2.56, 0.57], ["Si", -0.91, 3.17, -0.14], ["Si", -2.17, -2.52, -0.22], ["N", -0.74, -3.22, 0.62], ["N", 1.25, 1.77, -2.62], ["N", 1.21, 1.82, 2.72], ["Si", 1.77, -2.23, 2.27], ["Si", 0.8, -3.62, -0.2], ["N", 0.55, -3.22, -1.84], ["N", 0.6, 3.71, 0.61]], "0": [["N", -0.28, -1.95, 0.16], ["N", 1.53, 0.97, -0.83], ["N", -1.56, 0.87, 1.59], ["C", -1.66, -0.28, 2.09], ["N", -1.56, -1.44, 2.37], ["Si", 1.73, 2.67, -0.84], ["Si", 0.34, -3.33, -0.7], ["C", -1.68, -0.27, -2.98], ["N", -1.73, 0.94, -2.86], ["Si", -1.02, -3.04, 1.46], ["N", 0.45, 3.54, -0.06], ["N", -2.28, 2.88, -0.07], ["Si", -2.13, 2.54, 1.61], ["N", -1.61, -1.47, -3.0], ["Si", -1.06, 3.87, -0.8], ["N", 0.4, -3.37, -2.43]], "-1": [["N", 1.44, 1.09, -0.57], ["N", -0.66, -1.88, 0.11], ["N", -1.89, 1.05, 1.71], ["C", -1.91, -0.12, 2.12], ["Si", 1.47, 2.72, -0.79], ["N", -1.78, -1.28, 2.39], ["Si", 0.04, -3.24, -0.68], ["Si", -1.28, -2.87, 1.48], ["C", -1.96, -0.11, -2.98], ["N", 0.2, 3.69, -0.05], ["N", -1.87, -1.31, -2.95], ["N", -2.05, 1.1, -2.92], ["Si", -2.39, 2.69, 1.65], ["N", -2.54, 3.04, -0.03], ["N", 0.12, -3.24, -2.41], ["C", 3.59, 0.0, 1.87]], "-2": [["N", -0.53, -1.09, -1.6], ["N", 1.08, 1.75, -0.48], ["C", 2.61, 0.04, 1.53], ["N", 2.38, 1.2, 1.72], ["Si", -0.81, -2.69, -1.49], ["C", -3.01, -0.06, 1.26], ["N", 2.86, -1.15, 1.37], ["Si", 1.84, 2.73, 0.81], ["Si", 0.55, 3.12, -1.3], ["N", -2.95, -1.27, 1.31], ["N", -3.06, 1.14, 1.27], ["C", -0.17, -0.02, 3.6], ["N", 0.43, 3.26, 1.79], ["N", -0.94, -3.2, 1.75], ["N", -0.14, -1.23, 3.59], ["N", 0.42, -3.71, -0.68]], "-3": [["N", 1.66, 0.99, 0.47], ["N", -0.15, -1.87, 0.97], ["C", -1.44, -0.12, -1.71], ["N", -1.66, -1.35, -2.11], ["N", -2.0, 0.94, -2.21], ["Si", 1.79, 2.58, 0.09], ["Si", 0.38, -3.26, 0.18], ["C", -1.59, -0.13, 2.97], ["N", -1.76, 1.06, 2.78], ["N", 0.44, -3.3, -1.55], ["N", -1.43, -1.3, 3.18], ["Si", -0.89, -2.82, 2.29], ["N", 0.53, 3.65, 0.81], ["N", -2.22, 2.99, 0.84], ["Si", -1.11, -2.89, -2.28], ["N", -0.84, 3.57, -1.6]]}}}, "notes": {"on all the methods": ["Charges from +3 to −5 were calculated, in a supercell of 84 atoms whose images lie 10.9 Å apart. There, at one mean-value k-point, away from Γ, VASP relaxed 161 defect structures with PBEsol, and then, with r²SCAN, the best at each charge that the defect held. A relaxation stops, often at its first step in the second functional, once it is predicted to gain under 4 meV more in the first or 8 meV in the second (16 after its first step), and that gain is counted. One that runs out of steps may have up to 50 meV left. The size correction (after Kumagai and Oba) uses a static permittivity of 5.0 to 8.9 by axis. Of the structures in PBEsol, 96 began from random distortions, at charges of +3, +2, +1, 0, −1, −2, −3 and −4, and one of these came to no usable end. Where PBEsol left other forms near the best there, the lowest few were relaxed in r²SCAN too. Last, eleven in PBEsol began from the best structure of a nearby charge. That stage, with its finds carried to nearby charges, lowered the first supercell's own state by 0.15 eV at −1, 0.84 eV at −2, 0.76 eV at −3, 0.34 eV at −4 and 0.36 eV at −5. Since the first supercell's size can decide between close structures, four more of them, at charges of +2 and −3, were relaxed in r²SCAN in a larger one too. No clearly lower state came of that.", "This In has no valence electron left to give once the defect's charge is −1, so at +1 the further holes are on the host's atoms.", "Only the nearest neighbours are listed, so longer bonds may be left out.", "Every value leaves out spin–orbit coupling, which in r²SCAN hardly changes the host's gap.", "The host was relaxed with its symmetry kept. On a coarser k-mesh that both codes took, VASP's gap with the supercell's PAW files differs from our DFT code's in HSE06 by +0.001 eV (+0.0%), and in DD-RSH-CAM by +0.026 eV (+0.4%).", "DD-RSH-CAM's share of exact exchange comes from the electronic permittivity in r²SCAN, and wasn't made self-consistent. Fitted to the screening in the random-phase approximation on r²SCAN's bands, its inverse range is 1.31 Å⁻¹.", "The search can still miss a lower structure. In 91 settled defects of a random sample, twelve further random starting structures at each charge that they held lowered the least energy at some Fermi level by over 0.1 eV in 11, in r²SCAN's first supercell. The median of those falls was 0.4 eV (17% of the gap), and the largest 1.9 eV. Counting unstable charges too, 27 of 424 states fell by over 0.1 eV. This record's values include no such further random structures.", "At a charge of −1, −4 and −5, the stage with random starts replaced the search's earlier state, for a gain of under 0.5 eV. That earlier state didn't go on to any larger supercell or hybrid, where it could be the lower. ", "To scale any error here, 0.1 eV is 1.7% of this crystal's gap in HSE06. The tests and other runs of ours that the methods' notes cite mostly used earlier builds of the programs."], "on r²SCAN": ["Aligned by the mean electrostatic potential, HSE06's valence-band top lies 0.61 eV below r²SCAN's, and its conduction-band bottom 0.23 eV above r²SCAN's, whose gap is 4.94 eV with the supercell's settings. Unless it is said below, a deep level stays put while those edges move, so its depth changes by that edge's shift.", "With r²SCAN, VASP also relaxed the states that are stable or nearly so in a larger supercell, of 168 atoms whose images lie 13.9 Å apart, and corrected them likewise. That changed their energies by −0.05 eV at +2, −0.05 eV at +1, −0.11 eV at 0, −0.01 eV at 0 with the hole trapped, +0.01 eV at −1, +0.03 eV at −2 and −0.04 eV at −3. The results include those changes, while the structures and the relaxation that follows a capture are the first cell's. Any other charge takes the change of the nearest one that was repeated without a trapped carrier. Counting from the valence-band top, the first cell alone gave (+2/+1) at 0.98 eV; (+1/0) unsettled at 1.21 eV; (0/−1) at 1.93 eV; (−1/−2) at 4.37 eV; (−2/−3) at 4.67 eV.", "The level (+1/0) isn't settled, since if the localised hole comes out too deep, it comes out too near the valence band. The crossing (+1/−1) doesn't depend on that, and lies 1.60 eV above the valence-band top. At the level (0/−1) the hole is localised on a single N (one with 1 In and 1 Si neighbours). Its energy is taken from the orbital that it empties, in the distorted cell with that orbital filled, since r²SCAN would spread it out, and moves with the valence-band top from r²SCAN to HSE06.", "At a charge of −1, it has 2 N at 1.90 to 1.99 Å, where C had 2 N at 1.20 Å, and lies 1.0 Å off the site, and one N atom has moved 1.6 Å away from the defect's site. At a charge of −2, with one unpaired electron and 73% of the atoms' spin on one In and one N, it has 2 N at 2.01 to 2.11 Å, where C had 2 N at 1.20 Å, and lies 1.2 Å off the site, and one N atom has moved 1.5 Å away from the defect's site. At a charge of +1, it has 2 N at 1.96 to 2.05 Å, where C had 2 N at 1.20 Å, and lies 1.6 Å off the site, and one N atom has moved 1.3 Å away from the defect's site, and two N have formed a bond of 1.59 Å. At a charge of −3, it has 2 N at 1.99 to 2.11 Å and 1 C at 2.24 Å, where C had 2 N at 1.20 Å, and lies 1.2 Å off the site, and one N atom has moved 1.5 Å away from the defect's site. At a charge of +2, with one unpaired electron and 83% of the atoms' spin on one N, it has 4 N at 2.07 to 2.37 Å, where C had 2 N at 1.20 Å, and lies 2.1 Å off the site, and one N atom has moved 1.3 Å away from the defect's site, and two N have formed a bond of 1.61 Å. At a charge of 0 the defect has the localised hole. 70% of its orbital is on one N, with 8% on one In and 7% on another N nearby. The first N's bond to Si, of 1.65 Å, lengthens by 0.06 Å, and its bond to In, of 1.90 Å, lengthens by 0.10 Å. The N moves 0.25 Å relative to those neighbours.", "At a charge of +3 it or the atoms near it can rearrange, but the best such structure that was found misses being stable by 0.38 eV where it comes nearest: it has 5 N at 2.13 to 2.49 Å, where C had 2 N at 1.20 Å, and lies 2.3 Å off the site, and 2 N atoms have moved 1.2 to 1.4 Å away from the defect's site, and two N have formed a bond of 1.64 Å.", "By these energies the crystal can't form from N₂ at 1000 K and 1 bar (−1.03 eV for N), so, of the growths that its competing phases allow, the one that needs the least of that gas is taken, whether or not it is the best. These energies put the crystal 82 meV per atom above its competing phases of other formulas, so it is taken as level with them, which narrows the chemical potentials' range or fixes them.", "At a charge of 0 the defect can capture an electron from the conduction-band bottom, which frees 3.82 eV. The atoms then move, by 3.8 amu^½ Å in mass-weighted distance, and give 0.78 eV to phonons, so the emission peaks at 3.04 eV. Of that relaxation, 0.28 eV is the correction for the cell's size, mostly for the ions' polarisation beyond it. The motion and its forces are only those within the cell. By the forces that set off that motion, the phonons' mean energy is 76 meV. That makes the band 0.58 eV wide at half its height in the cold, and 0.61 eV at 300 K. The two states' parabolas cross 3.0 eV up, which is the classical barrier to capture without light. Any error in HSE06's gap passes into these energies. Stiff modes rule the phonons' mean energy, and far softer ones the atoms' motion, so that Huang–Rhys factor can't be trusted. The electron is taken from its band's edge, though by this method it first traps itself in this crystal, by 1.38 eV, which would lower the zero-phonon line by as much. In our tests of an earlier version of this method in GaN, emission peaks were 0.15 to 0.9 eV too low, or 4 to 26% of its gap.", "At a charge of −5 the search's last stage found a form 0.7 eV lower in PBEsol. It isn't counted, since it moved atoms too far out for this cell, may have distorted the crystal as a whole, or didn't settle in r²SCAN, so such a state isn't ruled out, and the energy and levels at that charge may be off by as much.", "By this method a hole also traps itself in the perfect crystal, by 0.30 eV, so no more than the rest of its depth binds it to the defect.", "These numbers aren't settled, and are only for information. With the Fermi level at the valence-band top, the formation energy came out at 28.62 eV at a charge of −5. Counted from the valence-band top, the runs put the level (+1/0) at 1.25 eV.", "With the Fermi level less than 0.42 eV below the conduction-band bottom its energy is below zero, so it would form until it had pushed the Fermi level back. No growth is in equilibrium with so unstable a crystal. ", "The supercell's shape and volume were held, and the strain around this In reaches its images, so the formation energies may be too high or too low.", "The size correction reaches 3.4 eV in the first supercell, so the energy at a charge of +3, −3 and −4 is less sure. By this method, the last electron at a charge of −2 and −3 is bound hardly more deeply, if at all, than one that traps itself in the perfect crystal, which gains 1.38 eV with its self-interaction avoided. So it may belong or pass to the host, and those charges may not be stable. The charge −2 is stable by only 0.11 eV, which is within this method's error, so it may not be stable at all. HSE06 often makes so wide a gap too narrow, by a few tenths of an eV or, in the widest, by over 2 eV, so levels may lie further from one edge or both than is given, and one just inside the true gap may be missed. The edges' error also passes into the formation energies of charged states, and of those with a shallow or localised carrier.", "The chemical potentials rest on energies at 0 K in r²SCAN, by our DFT code, of the elements, the host and any competing phases, each relaxed within its symmetry and searched for lower magnetic states in small cells. Those phases were picked from lists of known and predicted crystals by earlier calculations and learned potentials' estimates, so one may have been missed. Unmeasured cells that seem to be only the host with a little of the guest weren't counted.", "The formation energy depends only on the difference between the two chemical potentials, and other pairs may give the same.", "The potentials depend on a compound of which our lists have no measured structure. If it isn't really so stable, the defect would usually cost less.", "At a charge of +2 it has moved so far that it is really an interstitial beside a vacancy."], "on HSE06": ["Our DFT code then relaxed the perfect cell and 13 of the defect's structures in HSE06, on the same lattice. The perfect cell's atoms moved by up to 0.01 Å, which gained 0.07 eV, and the defect's structures were given the same moves beforehand. The valence-band top and the gap of 5.78 eV are HSE06's by our DFT code for the crystal's own cell, whose atoms were relaxed likewise, but on a k-mesh and with its symmetry kept. That widened the gap by 0.01 eV.", "At each structure's end our DFT code searched for a lower electronic state, with the net spin free. The atoms were held in that search, so it can miss a state that is lower only once they have moved. For the states that count it found none more than 0.03 eV lower.", "At a charge of +2 the defect was also relaxed from the structure and spin that it has in DD-RSH-CAM, which gave no clearly lower state that it holds tightly. At a charge of −1 the defect was also relaxed from the structure and spin that it has in DD-RSH-CAM, which gave no clearly lower state that it holds tightly. At a charge of −5 the defect was also relaxed from the structure and spin that it has in DD-RSH-CAM, which gave the state that counts, whose gain on relaxing is from there.", "With r²SCAN, VASP also relaxed the states that are stable or nearly so in a larger supercell, of 168 atoms whose images lie 13.9 Å apart, and corrected them likewise. That changed their energies by −0.05 eV at +2, −0.05 eV at +1, −0.01 eV at 0, +0.01 eV at −1, +0.03 eV at −2 and −0.04 eV at −3. HSE06 wasn't run in that cell, and its energies at those charges are given the same changes. Any other charge takes the change of the nearest one that was repeated without a trapped carrier. Where its own hole is spread and not trapped, that state takes the change of the one without it.", "As the Fermi level rises through the gap, the defect's charge goes from +2 to +1, then 0, then −1, then −2, then −3. (+2/+1) lies 0.94 eV above the valence-band top and 4.84 eV below the conduction-band bottom. (+1/0) lies 1.55 eV above the valence-band top and 4.23 eV below the conduction-band bottom. (0/−1) lies 1.61 eV above the valence-band top and 4.17 eV below the conduction-band bottom. (−1/−2) lies 4.48 eV above the valence-band top and 1.31 eV below the conduction-band bottom. (−2/−3) lies 4.52 eV above the valence-band top and 1.26 eV below the conduction-band bottom.", "Counting from the valence-band top, the study from r²SCAN's energies, in HSE06's gap of 5.77 eV on r²SCAN's structure, has (+2/+1) at 0.98 eV; (+1/0) unsettled at 1.25 eV; (0/−1) at 1.95 eV; (−1/−2) at 4.39 eV; (−2/−3) at 4.60 eV. That study's energy at a charge of 0 isn't plain r²SCAN's, whose self-interaction tends to spread a carrier. The trapped hole's energy is taken from its orbital, as calculated in the same structure without that carrier.", "At a charge of −1, it has 2 N at 1.87 to 1.95 Å, where C had 2 N at 1.20 Å, and lies 1.0 Å off the site, and one N atom has moved 1.6 Å away from the defect's site. At a charge of 0, with one unpaired electron and 67% of the atoms' spin on one N, it has 2 N at 1.86 to 1.92 Å, where C had 2 N at 1.20 Å, and lies 0.4 Å off the site, and 2 N atoms have moved 0.9 to 1.0 Å away from the defect's site. At a charge of −2, with one unpaired electron and 67% of the atoms' spin on one In and one N, it has 2 N at 1.99 to 2.09 Å, where C had 2 N at 1.20 Å, and lies 1.2 Å off the site, and one N atom has moved 1.5 Å away from the defect's site. At a charge of +1, it has 2 N at 1.94 to 2.04 Å, where C had 2 N at 1.20 Å, and lies 1.5 Å off the site, and one N atom has moved 1.3 Å away from the defect's site, and two N have formed a bond of 1.55 Å. At a charge of −3, it has 2 N at 1.98 to 2.10 Å and 1 C at 2.22 Å, where C had 2 N at 1.20 Å, and lies 1.2 Å off the site, and one N atom has moved 1.4 Å away from the defect's site.", "At a charge of +3 it can rearrange, but the best such structure that was found misses being stable by 0.33 eV where it comes nearest: it has 5 N at 2.12 to 2.51 Å, where C had 2 N at 1.20 Å, and lies 2.3 Å off the site, and 2 N atoms have moved 1.3 to 1.4 Å away from the defect's site, and two N have formed a bond of 1.60 Å.", "The defect's own relaxation in HSE06 gained 0.04 eV at +3, 0.08 eV at +2, 0.04 eV at +1, 0.15 eV at 0, 0.06 eV at −1, 0.03 eV at −2, 0.04 eV at −3, 0.05 eV at −4 and 0.09 eV at −5. With self-interaction taken out, the study in r²SCAN traps a hole 1.95 eV from the valence-band top, at a charge of 0. Methods can differ by half an eV or more on such a carrier, even on one structure.", "At a charge of 0 the defect can capture an electron from the conduction-band bottom, which frees 4.17 eV. The atoms then rearrange, by 14.4 amu^½ Å in mass-weighted distance, and give 1.12 eV to phonons, so the emission peaks at 3.05 eV. Of that relaxation, 0.31 eV is the correction for the cell's size, mostly for the ions' polarisation beyond it. The motion and its forces are only those within the cell. An atom moves by 1.5 Å or more, even to the nearest copy of the final structure. Any error in HSE06's gap passes into these energies. So this capture's relaxation probably includes a step from one well to another, which one pair of parabolas doesn't describe, and no phonon energy, Huang–Rhys factor, barrier or width is given. This hybrid's light, as it's calculated here, wasn't checked against measurement.", "At a charge of −5 the search's last stage found a form 0.7 eV lower in PBEsol. It isn't counted, since it moved atoms too far out for this cell, may have distorted the crystal as a whole, or didn't settle in r²SCAN, so such a state isn't ruled out, and the energy and levels at that charge may be off by as much.", "The charges 0 and −2 are stable by 0.03 eV at most, which is within this method's error, so they may not all be stable. In the study in r²SCAN, the last electron at a charge of −2 and −3 is bound hardly more deeply, if at all, than one that traps itself in the perfect crystal, which gains 1.38 eV with its self-interaction avoided. So it may belong or pass to the host, and those charges may not be stable. HSE06 often makes so wide a gap too narrow, by a few tenths of an eV or, in the widest, by over 2 eV, so levels may lie further from one edge or both than is given, and one just inside the true gap may be missed.", "The search can miss holes that are trapped on separate anions, and the hybrid was given a further start for them only where its notes say so, on one choice of atoms. So a state with several holes may lie lower than any here, by some tenths of an eV or more, which would move or add levels on the valence band's side."], "on DD-RSH-CAM": ["Our DFT code then relaxed the perfect cell and twelve of the defect's structures in DD-RSH-CAM, on the same lattice. The perfect cell's atoms moved by up to 0.05 Å, which gained 0.36 eV, and the defect's structures were given the same moves beforehand. The valence-band top and the gap of 7.46 eV are DD-RSH-CAM's by our DFT code for the crystal's own cell, whose atoms were relaxed likewise, but on a k-mesh and with its symmetry kept. That widened the gap by 0.04 eV. DD-RSH-CAM's share of exact exchange falls from 100% at short range to 30% at long range, which is the inverse of the crystal's electronic permittivity, and is half way between at 0.4 Å.", "This hybrid lacks a form that a semilocal search found. At a charge of −5 a lower form was found that couldn't be counted, so its energy and levels aren't settled.", "At each structure's end our DFT code searched for a lower electronic state, with the net spin free. The atoms were held in that search, so it can miss a state that is lower only once they have moved. For the states that count it found none more than 0.03 eV lower.", "At a charge of +2 the defect was also relaxed from the structure and spin that it has in HSE06, which gave no clearly lower state that it holds tightly. At a charge of −1 the defect was also relaxed from the structure and spin that it has in HSE06, which gave no clearly lower state that it holds tightly.", "With r²SCAN, VASP also relaxed the states that are stable or nearly so in a larger supercell, of 168 atoms whose images lie 13.9 Å apart, and corrected them likewise. That changed their energies by −0.05 eV at +2, −0.05 eV at +1, −0.01 eV at 0, +0.01 eV at −1, +0.03 eV at −2 and −0.04 eV at −3. DD-RSH-CAM wasn't run in that cell, and its energies at those charges are given the same changes. Any other charge takes the change of the nearest one that was repeated without a trapped carrier. Where its own hole is spread and not trapped, that state takes the change of the one without it.", "As the Fermi level rises through the gap, the defect's charge seems to go from +3 to +2, then +1, then 0, then −1, then −2, then −3, then −5. (+3/+2) lies 0.18 eV above the valence-band top and 7.28 eV below the conduction-band bottom. (+2/+1) lies 2.12 eV above the valence-band top and 5.34 eV below the conduction-band bottom. (+1/0) lies 2.36 eV above the valence-band top and 5.10 eV below the conduction-band bottom. (0/−1) lies 2.74 eV above the valence-band top and 4.72 eV below the conduction-band bottom. (−1/−2) lies 5.45 eV above the valence-band top and 2.01 eV below the conduction-band bottom. (−2/−3) lies 5.61 eV above the valence-band top and 1.85 eV below the conduction-band bottom. (−3/−5) isn't settled, and came out 7.01 eV above the valence-band top and 0.45 eV below the conduction-band bottom. It takes more than one electron at once (negative U), and there the charge −4 lies 0.43 eV higher.", "Counting from the valence-band top, the study from r²SCAN's energies, in HSE06's gap of 5.8 eV, has (+2/+1) at 0.98 eV; (+1/0) unsettled at 1.25 eV; (0/−1) at 1.95 eV; (−1/−2) at 4.39 eV; (−2/−3) at 4.60 eV. That puts (+2/+1) 4.79 eV, (0/−1) 3.82 eV, (−1/−2) 1.39 eV and (−2/−3) 1.17 eV below HSE06's conduction-band bottom. That study's energy at a charge of 0 isn't plain r²SCAN's, whose self-interaction tends to spread a carrier. The trapped hole's energy is taken from its orbital, as calculated in the same structure without that carrier.", "At a charge of −1, it has 2 N at 1.86 to 1.94 Å, where C had 2 N at 1.19 Å, and lies 0.9 Å off the site, and one N atom has moved 1.5 Å away from the defect's site. At a charge of 0, with one unpaired electron and 75% of the atoms' spin on one N, it has 2 N at 1.85 to 1.91 Å, where C had 2 N at 1.19 Å, and 2 N atoms have moved 0.9 to 1.0 Å away from the defect's site. At a charge of −2, with one unpaired electron and 68% of the atoms' spin on one In and one N, it has 2 N at 1.98 to 2.07 Å, where C had 2 N at 1.19 Å, and lies 1.2 Å off the site, and one N atom has moved 1.4 Å away from the defect's site. At a charge of +1, it has 2 N at 1.92 to 2.02 Å, where C had 2 N at 1.19 Å, and lies 1.5 Å off the site, and one N atom has moved 1.4 Å away from the defect's site, and two N have formed a bond of 1.53 Å. At a charge of −3, it has 2 N at 1.97 to 2.09 Å and 1 C at 2.22 Å, where C had 2 N at 1.19 Å, and lies 1.2 Å off the site, and one N atom has moved 1.4 Å away from the defect's site.", "The defect's own relaxation in DD-RSH-CAM gained 0.28 eV at +3, 0.28 eV at +2, 0.17 eV at +1, 0.52 eV at 0, 0.33 eV at −1, 0.25 eV at −2, 0.28 eV at −3, 0.28 eV at −4 and 0.48 eV at −5. With self-interaction taken out, the study in r²SCAN traps a hole 1.95 eV from the valence-band top, at a charge of 0. Methods can differ by half an eV or more on such a carrier, even on one structure.", "At a charge of 0 the defect can capture an electron from the conduction-band bottom, which frees 4.72 eV. The atoms then rearrange, by 12.8 amu^½ Å in mass-weighted distance, and give 1.19 eV to phonons, so the emission peaks at 3.52 eV. Of that relaxation, 0.33 eV is the correction for the cell's size, mostly for the ions' polarisation beyond it. The motion and its forces are only those within the cell. An atom moves by 1.5 Å or more, even to the nearest copy of the final structure. Any error in DD-RSH-CAM's gap passes into these energies. So this capture's relaxation may include a step from one well to another, which one pair of parabolas doesn't describe, and no phonon energy, Huang–Rhys factor, barrier or width is given. This hybrid's light, as it's calculated here, wasn't checked against measurement.", "At a charge of −5 the search's last stage found a form 0.7 eV lower in PBEsol. It isn't counted, since it moved atoms too far out for this cell, may have distorted the crystal as a whole, or didn't settle in r²SCAN, so such a state isn't ruled out, and the energy and levels at that charge may be off by as much. That near the valence-band top, and at so high a charge, (+3/+2) may not lie in the gap at all, given the error of the correction for the cell's size. At a charge of −5 the correction for the cell's size is 6.6 eV. It takes the charge as a point, and hasn't been tested here at so high a charge, so what rests on that state is less sure than usual.", "The charges +1 and −2 are stable by 0.12 eV at most, which is within this method's error, so they may not all be stable. In the study in r²SCAN, the last hole at a charge of +3 is bound hardly more deeply, if at all, than one that traps itself in the perfect crystal, which gains 0.30 eV with its self-interaction avoided. So it may belong or pass to the host, and that charge may not be stable. In the study in r²SCAN, the last electron at a charge of −2 and −3 is bound hardly more deeply, if at all, than one that traps itself in the perfect crystal, which gains 1.38 eV with its self-interaction avoided. So it may belong or pass to the host, and those charges may not be stable.", "The search can miss holes that are trapped on separate anions, and the hybrid was given a further start for them only where its notes say so, on one choice of atoms. So a state with several holes may lie lower than any here, by some tenths of an eV or more, which would move or add levels on the valence band's side."]}, "run_times": ["HSE06 single point, with a search for lower states, in our DFT code, 2 runs (84 atoms): 98 to 262 s each on 8 vCPUs (AMD EPYC).", "HSE06 relaxation, with a search for lower states, in our DFT code, 15 runs (84 atoms): 236 to 2,341 s each on 8 vCPUs (AMD EPYC, Intel Xeon).", "HSE06 band edges of the host in our DFT code (14 atoms): 15 s on 16 vCPUs (AMD EPYC).", "HSE06 relaxation of the host's own cell in our DFT code (14 atoms): 46 s on 8 vCPUs (Intel Xeon).", "HSE06 band edges of the host in our DFT code (14 atoms): 40 s on 8 vCPUs (AMD EPYC).", "DD-RSH-CAM single point, with a search for lower states, in our DFT code, 2 runs (84 atoms): 283 to 466 s each on 8 vCPUs (AMD EPYC, Intel Xeon).", "DD-RSH-CAM relaxation, with a search for lower states, in our DFT code, 14 runs (84 atoms): 471 to 7,129 s each on 8 vCPUs (AMD EPYC, Intel Xeon).", "DD-RSH-CAM band edges of the host in our DFT code (14 atoms): 22 s on 16 vCPUs (AMD EPYC).", "DD-RSH-CAM relaxation of the host's own cell in our DFT code (14 atoms): 86 s on 8 vCPUs (AMD EPYC).", "DD-RSH-CAM band edges of the host in our DFT code (14 atoms): 120 s on 8 vCPUs (Intel Xeon).", "HSE06 single point of a reference in our DFT code, 2 runs (1 to 4 atoms): 24 to 26 s each on 8 vCPUs (AMD EPYC).", "r²SCAN single point, with a search for lower states, in our DFT code, 7 runs (84 atoms): 35 to 162 s each on 8 vCPUs (AMD EPYC, Intel Xeon).", "r²SCAN single point of a reference in our DFT code, 2 runs (1 to 4 atoms): 4 to 5 s each on 8 vCPUs (AMD EPYC).", "G₀W₀ of the host in our DFT code (14 atoms): 20 s on 16 vCPUs (Intel Xeon).", "G₀W₀ of a doped supercell in our DFT code, 3 runs (84 atoms): 77 to 81 s each on 16 vCPUs (Intel Xeon)."]}